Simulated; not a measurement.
{"formula": "Rb2U3IrO12", "space_group": "R-3m", "property": "magnetic ground state among collinear orders", "method": {"name": "r²SCAN", "program": "The DFT code, and the DFT code for spin–orbit coupling, in r²SCAN's locally collinear form", "known_error": "On insulators without a U in our tests, it told rightly whether a magnet has a net moment or is an antiferromagnet in 124 of 135, missed measured ordered moments by 0.4 μB on average, and gave an order to 9 of 22 that really have none. Its competing phases and elements may have used any of our builds. Put on one zero, their energies agreed within 0.13 meV per atom in nine of ten, but about one magnetic run in fifty ended in another state."}, "notes": ["The moments are spins alone, and a site's is that within a sphere whose radius is about 0.4 of its atom's shortest bond. That holds only a third to three quarters of a 4d or 5d ion's spin.", "A label such as O1 counts that element's sites, in the structure's order.", "The values with spin–orbit coupling rest on a further run, with no atom moved and the spins started along c. All the others leave it out.", "The ground state's two gaps alone don't show whether spin–orbit coupling has inverted the bands.", "The magnetic orders were compared without spin–orbit coupling, which is strong on Ir, and can change which is lowest."], "caution": "Some of these results are doubtful; see the notes after them.", "structure": {"cell": {"a": 7.869, "c": 17.985}, "sites": [["Rb", "6c", 0, 0, 0.3675], ["U", "9d", 0.5, 0, 0.5], ["Ir", "3a", 0, 0, 0], ["O", "18h", 0.1199, 0.8801, 0.9393], ["O", "18h", 0.1272, 0.8728, 0.1949]], "relaxed_in": "r²SCAN", "starting_structure": "a calculated one from the Alexandria database"}, "values": {"magnetic_order": "antiferromagnetic", "kind_of_order_is_decided_in_this_method": true, "net_moment_μB_per_formula_unit": 0.0, "site_moments_μB": {"Ir": [0.44, -0.44], "O1": [0.05, -0.05, 0.0]}, "with_spin_orbit": {"sizes_of_spin_moments_μB": {"Ir": 0.09}}, "without_it_on_the_same_k_points": {"sizes_of_spin_moments_μB": {"Ir": 0.44}}, "list_of_orders_from_another_structure_or_filling": [{"order": "the ground state's order (spins opposed in none of the Ir–Ir pairs at 7.51 Å and half at 7.53 Å)", "energy_meV_per_magnetic_atom": -5.5}, {"order": "parallel spins", "energy_meV_per_magnetic_atom": 0}, {"order": "spins opposed in all of the Ir–Ir pairs at 7.51 Å and none at 7.53 Å", "energy_meV_per_magnetic_atom": 0.1}, {"order": "spins opposed in none of the Ir–Ir pairs at 7.51 Å and all at 7.53 Å", "energy_meV_per_magnetic_atom": 3.0}]}, "ground_state": {"method": "r²SCAN", "program": "The DFT code, and the DFT code for spin–orbit coupling, in r²SCAN's locally collinear form", "energy_above_hull_meV_per_atom": 69}, "notes_on_the_results": {"notes": ["By their coarse meshes of k-points, the list's energies can be several meV off.", "The runs in the list of orders had another structure, spin state or filling of the orbitals than the ground state, so their energies don't measure the coupling of its spins.", "Spins are opposed in 1/3 of the Ir–Ir pairs at 7.52 Å and in 2/3 at 7.87 Å. The spins form alternating (101) layers, 6.4 Å apart. With its spins parallel, the net moment is 1.00 μB per formula unit, which counts the spin outside the spheres too.", "This is the lowest state found from 12 collinear starts. The list's distances and energies, per Ir, are from rougher runs with fewer k-points, on one structure close to the final one. With the two compared states relaxed and with the full k-points, this state lies 3.5 meV per Ir below parallel spins. The list leaves out further states, from +3.3 up.", "Parallel spins gain 31 meV per Ir on leaving the crystal's symmetry, under which the electrons share a degenerate level's orbitals equally. That comes from filling some of those orbitals rather than others, together with the distortion, and mostly from the filling if the atoms hardly move. The comparison of the orders allows for it.", "A distortion to a lower symmetry strains the crystal by up to 0.3% and shifts atoms by up to 0.07 Å, which is averaged out in the structure that is given. Before that averaging, Ir has 6 O (4 at 1.95 and 2 at 2.00 Å).", "Without a U, the gap in r²SCAN of a compound with moments on an open d shell can be several times too narrow.", "The two runs' gaps are 0.39 eV with the coupling and 0.23 eV without it. The gap with the coupling is given as it stands, so its difference from the ground state's own gap includes the change of PAW data. The spins' common axis was held where it started, and another may be lower in energy.", "With spin–orbit coupling, Ir's spin density can point many ways within each atom, and r²SCAN has no unique form for that. The run with it takes the locally collinear form, which follows the spin's direction at each point. The gap and Ir's spin can depend strongly on that choice, and on the code. The projected form, which is the DFT code's default and takes only the spin along one axis, tends to give narrower gaps, and the multicollinear form wider ones. None is known to be the most accurate.", "The integral of the spin density's size, whatever its direction, is 0.99 μB per formula unit with the coupling and 1.05 without it."]}}